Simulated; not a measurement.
{"formula": "KPb2Br5", "space_group": "P2_1/c", "property": "relaxed structure and formation energy", "method": {"name": "r²SCAN+rVV10", "program": "dft"}, "notes": ["A learned potential took the relaxation's first steps, and DFT finished it. No distortion of lower symmetry was looked for, except any that an order of spins or orbitals brings, so the crystal may be unstable against one.", "The values with spin–orbit coupling rest on a further run, with no atom moved. All the others leave it out. In our tests on four compounds of Pb, formation energies lay 0.12 eV per atom below measured enthalpies on average without the coupling, and 0.03 below with it.", "The hull is built from a list of measured and predicted phases of these elements, in the same method. Most of those were relaxed by a learned potential and then loosely by DFT, which in a few left the potential's cell as it was.", "Without spin–orbit coupling, which lowers free atoms of Tl, Pb, Bi and Po, the cohesive energy is too high.", "A label such as Pb1 counts that element's sites, in the structure's order.", "The formation energy is relative to bcc K, fcc Pb and solid Br₂.", "Without spin–orbit coupling, the gap in r²SCAN+rVV10 of a halide of Tl or Pb is typically about 10% too narrow.", "With spin–orbit coupling a gap in r²SCAN+rVV10 is usually too narrow, so it needn't be nearer the real one than the gap without."], "caution": "Some of these results are doubtful; see the notes after them.", "structure": {"cell": {"a": 9.214, "b": 8.318, "c": 13.005, "beta": 90.01}, "sites": [["K", "4e", 0.0078, 0.0516, 0.3289], ["Pb", "4e", 0.2446, 0.5717, 0.4937], ["Pb", "4e", 0.4892, -0.0082, 0.6766], ["Br", "4e", 0.043, 0.1803, 0.083], ["Br", "4e", 0.267, 0.1548, 0.8122], ["Br", "4e", 0.2632, 0.6885, 0.7211], ["Br", "4e", 0.2749, 0.5376, 0.9981], ["Br", "4e", 0.4569, 0.1657, 0.0979]], "relaxed_in": "r²SCAN+rVV10", "before_relaxation": {"source": "a calculated one from the Materials Project", "space_group": "P2_1/c", "cell": {"a": 9.297, "b": 8.453, "c": 13.157, "beta": 90.14}, "sites": [["K", "4e", 0.0094, 0.0502, 0.3278], ["Pb", "4e", 0.2444, 0.5692, 0.494], ["Pb", "4e", 0.4862, 0.0016, 0.6759], ["Br", "4e", 0.0422, 0.18, 0.0801], ["Br", "4e", 0.2643, 0.1507, 0.8117], ["Br", "4e", 0.2641, 0.6884, 0.7187], ["Br", "4e", 0.2788, 0.5398, 0.9974], ["Br", "4e", 0.4577, 0.1628, 0.1002]]}}, "values": {"formation_energy_eV_per_atom": -1.309, "energy_above_hull_meV_per_atom": 0, "cohesive_energy_eV_per_atom": 3.13, "band_gap_eV": 3.45, "gap_is_direct": false, "least_direct_gap_eV": 3.61, "density_g_per_cm3": 5.68, "volume_Å3_per_atom": 31.15, "magnetic_order": "none", "formation_energy_with_spin_orbit_eV_per_atom": -1.234, "band_gap_with_spin_orbit_eV": 2.83, "least_direct_gap_with_spin_orbit_eV": 2.89, "dimensions_of_bonding": 3, "is_polar": false, "nearest_neighbours_Å": {"Pb–Br": 2.97, "K–Br": 3.33}, "neighbours": {"K": "9 Br (8 at 3.33 to 3.57 and 1 at 4.00 Å)", "Pb1": "7 Br at 2.97 to 3.26 Å", "Pb2": "8 Br at 3.02 to 3.60 Å", "Br1": "2 Pb at 2.97 and 3.03 Å and 3 K (1 at 3.33, 1 at 3.39 and 1 at 4.00 Å)", "Br2": "3 Pb (1 at 3.02, 1 at 3.03 and 1 at 3.60 Å, the nearest two 103° apart) and 2 K at 3.42 and 3.57 Å", "Br3 and Br4": "3 Pb at 3.06 to 3.32 Å and 2 K at 3.37 to 3.44 Å", "Br5": "4 Pb at 3.04 to 3.25 Å"}, "lowest_mixture_of_other_formulas": [{"formula": "KPbBr3", "space_group": "Pnma", "share_of_atoms": 0.625, "formation_energy_eV_per_atom": -1.44, "structure_is_by_analogy": true}, {"formula": "PbBr2", "space_group": "Pnma", "share_of_atoms": 0.375, "formation_energy_eV_per_atom": -1.055, "structure_is_from": "the Materials Project"}], "energy_above_that_mixture_meV_per_atom": -13}, "measured": ["The measured optical gap is about 3.46 eV, at an unstated temperature, taken here to be of the form with space group P2_1/c (quoted by Vu et al., RSC Advances, 2020).", "Measured: band gap 4.12 eV (monoclinic).", "Measured: density 5.619 g/cm³ (monoclinic).", "Measured: optical gap 3.46 eV (monoclinic, optical absorption edge)."], "notes_on_the_results": {"notes": ["Through its 7 Br, Pb1 shares edges with 6 Pb, and corners with 2 Pb. Through its 8 Br, Pb2 shares faces with 2 Pb, edges with 5 Pb, and corners with 2 Pb. That count leaves out K.", "Learned potentials relaxed some other structures of this formula and put them higher, and DFT didn't calculate them, so one may still be lower. The nearest is in space group I4/mcm, and is estimated to lie about 10 meV per atom higher.", "The relaxed crystal is itself among the listed phases, one from the Materials Project, and the Materials Project or the COD lists a sample in its space group.", "No moments survive from a start with parallel spins.", "The band gap is indirect, from a point near k = (0.23, 0, 0.05) to a point near k = (0.06, 0.42, 0.4). The least direct gap lies at a point near k = (0.38, 0, 0.02). Here k is in the reciprocal axes of the conventional cell.", "Its band edges weren't searched for again with spin–orbit coupling, so its gap with that may be too wide."], "on_the_method": {"known_error": "On compounds with a large volume per atom in our tests, it missed measured formation enthalpies by 0.06 eV per atom and volumes by 1.7% on average. Its competing phases and elements may have used any of our builds. Put on one zero, their energies agreed within 0.13 meV per atom in nine of ten, but about one magnetic run in fifty ended in another state."}}, "run_times": {"relaxation_and_ground_state": ["The learned potential PET-MAD, first guess at the structure, which DFT may not use (32 atoms): 12 s on 4 vCPUs (AMD EPYC).", "r²SCAN+rVV10 single point, 2 runs (32 atoms): 16 s (36 k-points) and 22 s (12 k-points, spin-polarised) on 16 vCPUs (AMD EPYC).", "r²SCAN+rVV10 single point (32 atoms, 8 k-points): 16 s on 4 vCPUs (AMD EPYC).", "r²SCAN+rVV10 relaxation (32 atoms, 12 k-points, 8 steps): 32 s on 16 vCPUs (AMD EPYC).", "r²SCAN+rVV10 single point with band energies, 5 runs (32 atoms, 12 k-points): from 15 s (bands at 15 k-points) to 38 s (bands at 45 k-points) on 16 vCPUs (AMD EPYC), summing to 2.1 min.", "r²SCAN+rVV10+SOC single point with band energies (32 atoms, 8 k-points, bands at 15 k-points): 27 s on 16 vCPUs (AMD EPYC).", "Together these used 62 vCPU-minutes."]}}